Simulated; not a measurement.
{"what": "The least recoil energy that knocks HfF off a surface, as in sputtering and in the ion step of plasma atomic layer etching", "surface": "amorphous HfO₂ with 6.7 OH per nm², then modified (OH replaced by F: 6 in the cell, or 5.0 per nm²)", "kick": "It's given to the group HfF, led by its Hf, with ligands that it shared with its neighbours, along the outward normal. All its atoms get the same velocity, whereas a real collision usually hits one. Of a recoil of the Hf alone, only 90% would be the motion of the group as a whole, so its threshold could be quite different.", "series": "Other records change the material, its ending, the modifier, its coverage, the kicked atoms or the angle.", "method": "Born–Oppenheimer molecular dynamics in plane-wave PAW DFT, with r²SCAN in VASP, a cutoff of 400 eV and no dipole correction. It has Γ alone, Gaussian smearing of 0.08 eV, whose free energy it follows, and the PAW files F, H, Hf_pv and O.", "search": "The kicked atoms are given one common velocity, and the rest start still, at 0 K. Velocity Verlet moves them on VASP's forces, with no thermostat and a time step that keeps each move under about 0.1 Å. As bonds stretch, the electrons are solved again from spin-polarised starts, and a lower state is taken. A trial near the threshold then goes back to about where that state became the lower. The energy that it still gains is added to the outward motion of the kicked atoms and their ligands. A trial ends once the leading atom has turned back, or has come clear, with whatever it carries, by 2.5 Å more than the covalent radii's sum and at least 4 Å, or by 0.8 Å less once it's over the whole slab and pulled by under 0.2 eV/Å. One that does neither in 1.6 ps or 700 steps, or that nears the slab's next image, counts as not leaving. One that is clear counts as leaving if it has energy to spare. That is its kinetic energy along the normal, less the binding that remains and the numerical drift of the total energy, of which a hot molecule, or one with atoms that weren't kicked, is charged only its rise's share. The binding comes from the slab and the fragment calculated apart, each neutral and as it stands. Kicks are tried until one that takes it off and one that doesn't lie within 6%. That assumes that a stronger kick never does less, which can fail where the atom runs into others or can take them with it. Where that seemed likely, a weaker kick was tried too.", "limits": "This is one site and one direction, and counts only the first flight. What leaves is taken to be neutral, and the electrons stay in their lowest state that was found. Their total spin is free to change, which a real flight may be too quick for, and would then cost more. There are no vibrations, which would spread the threshold, and no spin–orbit coupling, which would lower it for a heavy open-shell atom. It isn't the ion energy at which sputtering begins, since an ion passes on only part of its energy, and that has to be turned outwards.", "check_against_measurements": "Three thresholds in r²SCAN were checked against electron-beam damage. A threshold's largest part is the energy to free an atom, which was checked by 24 elements' cohesive energies, without zero-point or spin–orbit terms. In r²SCAN those are a mean of 0.36 eV (6%) off, and the differences between elements 0.51 eV (25%), of which 94% have the right sign. The three thresholds meet the marks that were set beforehand, and those differences miss theirs, of 20%. Neither check has a surface of this sort, so it's unchecked.", "slab": "Hf₂₈F₆H₈O₅₇, over 119 Å². The slab was cut from a glass that the learned potential PET-MAD-S 1.6 quenched from the melt, and that r²SCAN+rVV10 relaxed to zero stress. Its lower part is held, and carries three split water molecules. That potential placed the water, and annealed the slab, and r²SCAN+rVV10 then chose among several forms. Of the surface before its modification: This is one patch of 1.2 nm² of one glass, whose sites differ from each other and from other patches'. The modified layer is the lowest, in r²SCAN+rVV10 in our DFT code, of those that learned potentials proposed after 6,683 trial structures. A plasma leaves a layer that is less ordered, and often thicker. Its lattice is r²SCAN+rVV10's, from our DFT code. Its free atoms were relaxed in r²SCAN in VASP, to a largest force of 0.04 eV/Å.", "threshold_in_r²SCAN": {"eV": 27.8, "between_eV": [27.12, 28.61], "found": "where the spare energy vanishes, by interpolation", "the_Hf_leaves_just_above_it_as": "HfFO₂"}, "the_kicked_atoms": {"about": "In r²SCAN, before the kick. Bonds are judged by distance, up to 1.25 times the covalent radii's sum, but none is counted between a compound's cations, and only one for an H on a non-metal. Bader's charges scatter by about 0.1 e between like atoms.", "kicked_mass_Da": 197.5, "depth_of_the_Hf_under_the_highest_atom_Å": 3.87, "bonds_to_the_rest_Å": {"Hf–O": [2.07, 2.08, 2.13, 2.14, 2.18, 2.35], "F–Hf": [2.17]}, "bonds_within_the_group_Å": {"Hf–F": [2.1]}, "in_the_way": "Going straight, a kicked Hf would pass 2.84 Å from Hf 63. They're 3.45 Å apart at rest, and their covalent radii sum to 3.50. So it probably has to squeeze past, and the threshold may not be a measure of its bonds alone.", "Bader_charges_e": {"the_kicked_Hf": 2.64, "the_whole_group": 1.88, "mean_of_the_atoms_that_hold_it": {"Hf": 2.69, "O": -1.3}}, "the_slab's_gap_on_these_k_points_eV": 4.33}, "frozen_removal_energy": {"about": "The energy to take the kicked atoms far away with every atom frozen, theirs and the slab's, as single points on the r²SCAN structure. The slab and the free atoms are each neutral, and each the lowest that a few starting spins led to. The other methods start from r²SCAN's electronic states, and only rVV10 has long-range dispersion. Nothing relaxes, so it's more than a desorption energy.", "eV": {"r²SCAN": 21.35, "r²SCAN+rVV10": 21.75, "PBEsol": 20.91, "RPBE": 18.41, "HSE06": 21.43}, "the_methods": "agree that it costs energy", "spread_eV": 3.34, "spread_%_of_r²SCAN's": 15.6, "moments_in_r²SCAN_μB": {"free HfF": 1, "the slab that is left": 3.0}}, "trials_in_r²SCAN": [{"kick_eV": 27.12, "outcome": "HfFO₂ comes clear, but would fall back", "after_fs": 416, "steps_calculated": 290, "highest_rise_of_the_group's_centre_Å": 7.9, "binding_that_remains_eV": 1.06, "spare_eV": -0.75, "gained_by_changes_of_spin_state_eV": 0.01, "drift_of_the_total_energy_%_of_the_kick": 3.9}, {"kick_eV": 28.61, "outcome": "HfFO₂ leaves", "after_fs": 343, "steps_calculated": 239, "highest_rise_of_the_group's_centre_Å": 8.08, "kinetic_energy_along_the_normal_eV": 2.16, "binding_that_remains_eV": 1.04, "spare_eV": 0.81, "gained_by_changes_of_spin_state_eV": 0.02, "drift_of_the_total_energy_%_of_the_kick": 2.9}, {"kick_eV": 30.18, "outcome": "HfFO₂ leaves", "after_fs": 300, "steps_calculated": 205, "highest_rise_of_the_group's_centre_Å": 8.09, "kinetic_energy_along_the_normal_eV": 3.81, "binding_that_remains_eV": 1.35, "spare_eV": 2.12, "gained_by_changes_of_spin_state_eV": 0.01, "drift_of_the_total_energy_%_of_the_kick": 2.6}], "the_slowest_flight_that_left": {"about": "In r²SCAN, after the kick of 28.61 eV. The rise, the kinetic energy and the pull are along the normal, for the centre of mass of the kicked atoms with any ligands that hung on them, less any that have broken away. Their moment is that within the PAW spheres, which hold only part of it.", "columns": ["fs", "rise_Å", "kinetic_energy_eV", "the_cell's_potential_energy_eV", "pull_back_eV_per_Å", "moment_μB"], "rows": [[10.3, 0.54, 26.21, 2.29, 7.41, 0.0], [20.8, 1.05, 21.84, 5.58, 9.24, 0.0], [31.3, 1.51, 17.54, 8.37, 9.29, 0.0], [44.8, 2.02, 12.88, 11.1, 8.44, 0.0], [59.8, 2.52, 9.7, 12.12, 2.8, 0.0], [76.3, 3.03, 10.21, 13.16, 0.31, 0.0], [92.8, 3.53, 8.27, 14.02, 5.5, 0.0], [110.8, 4.0, 6.68, 14.92, -0.21, 0.0], [131.8, 4.53, 5.78, 16.43, 3.85, 0.0], [152.8, 5.0, 5.04, 17.47, -0.15, 0.0], [176.8, 5.51, 3.83, 17.96, 1.58, 0.0], [202.3, 6.01, 3.75, 18.37, 3.93, 0.0], [232.3, 6.51, 2.6, 19.92, -0.39, 0.0], [265.3, 7.0, 2.12, 20.33, -0.78, 0.0], [300.27, 7.5, 2.01, 20.27, -0.9, 0.01], [336.77, 8.01, 1.65, 20.67, 0.71, 0.05]], "hardest_pull_eV_per_Å": 9.4, "at_a_rise_of_Å": 1.44, "as_HfFO₂_comes_clear": {"angle_from_the_normal_deg": 16, "kinetic_energy_of_its_sideways_motion_eV": 0.17, "kinetic_energy_of_its_rotation_and_vibration_eV": 0.89, "kinetic_energy_of_the_slab_eV": 5.28, "largest_move_of_an_atom_of_the_slab_Å": 2.46}}, "tests_of_the_method": {"The frozen removal energy in r²SCAN on a shifted 2×2 mesh": {"eV": 21.35, "difference_eV": 0.0, "difference_%": 0.0}}, "structure": {"about": "In Å, with atoms counted from 0.", "cell": [[11.045, 0.0, 0.0], [-0.301, 10.819, 0.0], [0.0, 0.0, 27.0]], "symbols": ["O", "O", "O", "Hf", "Hf", "O", "O", "O", "Hf", "O", "Hf", "Hf", "O", "O", "O", "O", "O", "Hf", "O", "Hf", "Hf", "O", "O", "O", "O", "O", "O", "Hf", "O", "O", "Hf", "O", "Hf", "Hf", "O", "Hf", "O", "O", "O", "Hf", "O", "H", "H", "O", "H", "H", "O", "H", "H", "O", "Hf", "O", "O", "O", "O", "O", "Hf", "Hf", "O", "O", "Hf", "O", "O", "Hf", "O", "O", "O", "O", "Hf", "O", "Hf", "O", "Hf", "O", "O", "O", "O", "Hf", "Hf", "Hf", "Hf", "O", "O", "O", "Hf", "O", "Hf", "O", "O", "O", "F", "F", "F", "F", "H", "F", "O", "H", "F"], "positions": [[4.261, 1.958, 4.916], [9.528, 8.735, 4.066], [10.165, 4.413, 4.75], [1.026, 4.792, 4.981], [-0.088, 9.996, 4.558], [4.146, 7.474, 2.655], [6.901, 8.256, 4.61], [1.971, 3.436, 3.627], [3.057, 7.979, 4.209], [5.046, 4.194, 6.951], [2.333, 1.742, 4.914], [5.618, 2.347, 6.356], [9.872, 0.572, 5.287], [7.57, 2.533, 5.751], [1.544, 9.102, 3.87], [0.983, 5.385, 6.872], [2.018, 6.307, 4.3], [8.725, 8.243, 5.782], [9.403, 6.454, 6.39], [8.717, 4.309, 6.109], [5.617, 9.168, 6.042], [10.53, 9.066, 6.431], [4.279, 2.08, 8.061], [5.564, 0.263, 6.567], [1.72, 0.124, 5.932], [3.958, 7.954, 6.117], [6.887, 7.56, 6.973], [8.797, 1.012, 6.78], [7.66, 9.826, 6.836], [9.74, 2.813, 7.216], [-0.152, 6.857, 7.828], [7.726, 4.499, 7.956], [0.732, 10.249, 7.7], [0.517, 3.438, 7.92], [1.548, 3.061, 6.13], [6.206, 5.764, 7.69], [1.466, 8.172, 7.661], [6.846, 1.814, 8.203], [5.192, 9.052, 8.168], [3.387, 7.977, 8.179], [6.962, 5.309, 5.578], [6.879, 6.044, 4.958], [6.892, 8.544, 3.691], [1.034, 0.885, 3.479], [0.503, 1.544, 3.021], [2.618, 3.776, 3.006], [4.565, 9.685, 4.312], [4.377, 10.627, 4.22], [3.936, 6.808, 2.0], [4.203, 6.125, 8.369], [4.121, 3.963, 8.897], [9.336, 8.11, 8.721], [10.047, 0.171, 8.221], [10.32, 5.039, 8.63], [5.96, 4.485, 9.739], [2.832, 10.212, 8.543], [5.168, 0.317, 8.627], [7.326, 8.742, 8.746], [1.036, 1.486, 8.363], [3.919, 2.916, 10.75], [7.566, 3.058, 9.533], [0.023, 3.141, 10.215], [0.295, 6.941, 9.967], [4.187, 5.146, 13.06], [6.682, 6.939, 9.401], [0.468, 9.853, 9.804], [4.467, 0.238, 10.6], [6.646, 10.524, 9.465], [10.854, 1.039, 10.014], [8.395, 4.326, 10.927], [10.243, 5.16, 10.613], [8.93, 1.676, 10.136], [2.332, 10.249, 10.612], [2.146, 4.021, 9.13], [6.63, 1.959, 10.955], [7.884, 8.942, 10.775], [2.851, 8.104, 10.154], [9.884, 8.525, 10.694], [7.105, 5.897, 11.011], [7.934, 0.176, 11.12], [4.966, 1.667, 11.976], [1.683, 1.256, 11.08], [9.641, 10.534, 11.386], [0.775, 5.074, 11.794], [1.937, 3.419, 11.103], [8.999, 6.692, 11.247], [1.881, 6.932, 11.47], [5.853, 5.993, 12.471], [3.188, 5.404, 11.247], [2.847, 6.763, 13.308], [0.082, 7.93, 12.258], [4.264, 5.289, 14.969], [3.886, 0.693, 13.26], [2.183, 9.15, 12.263], [2.754, 7.276, 14.118], [5.281, 3.349, 13.141], [6.592, 0.256, 12.712], [6.357, -0.418, 13.361], [2.722, 3.542, 13.045]], "held_atoms": [0, 1, 2, 3, 4, 5, 6, 7, 8, 9, 10, 11, 12, 13, 14, 15, 16, 17, 18, 19, 20, 21, 22, 23, 24, 25, 26, 27, 28, 29, 30, 31, 32, 33, 34, 35, 36, 37, 38, 39, 40, 41, 42, 43, 44, 45, 46, 47, 48], "kicked_atoms": [84, 98], "direction_of_the_kick": [0, 0, 1], "moves_of_over_0.2_Å_by_the_end_of_the_trial_at_28.61_eV": {"Hf 50": [-0.03, -0.01, -0.27], "O 53": [0.32, 0.47, 0.55], "O 54": [-0.34, -0.84, 0.17], "Hf 57": [0.09, -0.24, 0.12], "O 59": [-1.56, 0.79, 6.75], "O 61": [-0.31, 0.06, -0.21], "O 62": [0.67, -1.36, 1.93], "Hf 63": [0.58, 0.22, 0.59], "O 64": [0.25, -0.28, 0.14], "O 65": [0.03, -0.31, -0.17], "O 66": [-0.15, 0.29, -0.1], "O 69": [-0.05, 0.25, 0.24], "Hf 70": [0.19, -0.29, 0.42], "O 71": [-0.16, -0.07, 0.16], "Hf 72": [-0.09, -0.16, -0.11], "O 73": [0.11, -0.1, -0.5], "O 74": [0.05, -0.37, 0.93], "O 75": [0.0, -0.38, 0.21], "O 76": [0.03, -0.06, 0.31], "Hf 77": [0.22, 0.09, -0.01], "Hf 78": [0.58, 0.55, 0.48], "Hf 79": [-0.06, -0.25, 0.16], "Hf 80": [0.14, -0.74, 0.48], "O 81": [-0.26, -0.51, 0.01], "O 82": [-0.08, -0.15, -0.17], "O 83": [2.17, -3.06, 8.14], "Hf 84": [-0.03, -0.08, 8.14], "O 85": [0.59, 0.15, 0.3], "Hf 86": [0.52, -0.11, 0.77], "O 87": [0.61, 0.23, 0.5], "O 88": [0.74, 0.37, 0.75], "O 89": [-0.07, -0.45, 0.83], "F 90": [0.69, 0.49, -0.32], "F 91": [0.65, 0.77, 0.46], "F 92": [2.09, 0.19, 0.96], "F 93": [0.65, 1.31, 0.27], "H 94": [-0.1, -0.8, 0.97], "F 95": [-0.32, 0.11, 0.54], "O 96": [-0.63, -1.0, -0.55], "H 97": [-0.64, -0.76, -2.04], "F 98": [-1.84, 0.49, 7.57]}}, "run_times": ["r²SCAN relaxation in VASP (99 atoms): 614 s on 16 vCPUs (Intel Xeon).", "single point in VASP (r²SCAN), 7 runs (95 to 99 atoms): 136 to 1,335 s each on 16 vCPUs (AMD EPYC, Intel Xeon).", "single points of a free atom or molecule in VASP, in several spin states (r²SCAN), 4 runs (2 to 4 atoms): 118 to 315 s each on 16 vCPUs (AMD EPYC, Intel Xeon).", "a leg of a r²SCAN trajectory in VASP, 26 runs (99 atoms): 2,005 to 5,222 s each on 16 vCPUs (AMD EPYC, Intel Xeon).", "single points in VASP (r²SCAN, r²SCAN+rVV10, PBEsol, RPBE), 2 runs (97 to 99 atoms): 373 to 524 s each on 16 vCPUs (AMD EPYC).", "single points of a free atom or molecule in VASP, in several spin states (r²SCAN, r²SCAN+rVV10, PBEsol, RPBE) (2 atoms): 156 s on 16 vCPUs (AMD EPYC).", "r²SCAN single point in VASP, with Bader's charges by critic2 (99 atoms): 174 s on 16 vCPUs (AMD EPYC).", "single points in VASP (r²SCAN, HSE06), 2 runs (97 to 99 atoms): 1,260 to 2,969 s each on 16 vCPUs (AMD EPYC, Intel Xeon).", "single points of a free atom or molecule in VASP, in several spin states (r²SCAN, HSE06) (2 atoms): 167 s on 16 vCPUs (Intel Xeon)."]}